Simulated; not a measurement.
{"formula": "Ba7Ti2Ta4O21", "space_group": "R-3m", "property": "lattice thermal conductivity", "of": {"temperature_K": 600}, "method": {"name": "the phonons' Boltzmann equation with three-phonon, four-phonon and isotope scattering, and wave-like tunnelling between branches, on forces from r²SCAN", "program": "The DFT code, phono3py 4.13 and FourPhonon 1.3, with our own scripts for the force constants", "known_error": "In our test of r²SCAN near 300 K on 7 crystals with such strongly damped phonons, it was typically a factor of 1.4 from the measured value, and mostly too low."}, "notes": ["The crystal is taken as perfectly ordered, and any mixing of its elements on one kind of site, as in a solid solution, would usually lower the conductivity, and greatly if their masses differ widely.", "The conductivity is a mean over directions, for the perfect lattice as it is at 0 K, whether or not that survives to this temperature.", "The force constants were fitted to the forces in 44 randomly displaced supercells, with Born charges found by perturbation theory with r²SCAN.", "The strongest bonds set the cubic forces' share, which says little of a loosely held atom.", "The carriers' medians are weighted by the heat that each mode carries, and that of the free path needn't be the product of the other two. These medians follow whichever modes still carry the heat, so more scattering can raise them.", "Branches are counted from the lowest at each wavevector.", "The phonons' mesh has 147 wavevectors, and a listed mode's share of the heat is that of all its equivalent wavevectors together. The modes nearest Γ also stand for the longer waves that the mesh misses, so their shares, and those of the lowest frequencies, depend on the mesh.", "Tunnelling between branches is in the conductivity, and is left out of the shares of the heat and of the medians.", "An element's sites are numbered in the order in which the structure lists them.", "Wavevectors q are in the reciprocal axes of the conventional cell.", "The values leave out spin–orbit coupling.", "The remaining notes are on the crystal's structure and ground state.", "In a wide-gap oxide of Ti, V, Nb, Ta, Mo or W, the gap in r²SCAN is typically 0 to 15% below the measured edge of absorption, by our tests."], "caution": "Some of these results are doubtful; see the notes after them.", "values": {"conductivity_W_per_m_K": 2.0, "conductivity_by_axis_W_per_m_K": {"a": 2.2, "b": 2.2, "c": 1.7}, "isotopically_pure_conductivity_W_per_m_K": 2.0, "conductivity_in_100_nm_grains_W_per_m_K": 1.8, "conductivity_by_axis_within_one_100_nm_grain_W_per_m_K": {"a": 2.0, "b": 2.0, "c": 1.4}, "frequency_below_which_heat_is_carried_in_100_nm_grains_cm-1": {"50%": 62, "90%": 331}, "percent_of_heat_by_the_lowest_three_branches_in_100_nm_grains": 39, "lattice_thermal_diffusivity_mm2_per_s": 0.74, "isochoric_heat_capacity_MJ_per_m3_K": 2.77, "heat_carriers": {"median_free_path_nm": 9.3, "median_speed_km_per_s": 2.5, "median_lifetime_ps": 3.7, "percent_of_heat_capacity_that_carries_half_the_heat": 0.64}, "frequency_below_which_heat_is_carried_cm-1": {"50%": 54, "90%": 319}, "percent_of_heat_by_frequency_cm-1": {"0 to 50": 38, "50 to 100": 36, "100 to 150": 6, "150 to 200": 4, "200 to 250": 3, "250 to 300": 2, "300 to 350": 4, "350 to 400": 4, "over 400": 3}, "percent_of_heat_by_branch": {"1": 13, "2": 19, "3": 13, "4": 9, "5": 7, "6": 5, "7 to 102": 34}, "modes_that_carry_the_most_heat": [{"branch": 3, "at": "q = (0, 0, 1)", "equivalent_wavevectors": 2, "frequency_cm-1": 35, "speed_km_per_s": 4.8, "lifetime_ps": 18, "percent_of_heat": 5.5}, {"branch": 1, "at": "q = (1/7, 0, 0)", "equivalent_wavevectors": 6, "frequency_cm-1": 25, "speed_km_per_s": 3.2, "lifetime_ps": 9.2, "percent_of_heat": 5.1}, {"branch": 2, "at": "q = (1/7, 0, 0)", "equivalent_wavevectors": 6, "frequency_cm-1": 30, "speed_km_per_s": 3.1, "lifetime_ps": 9.5, "percent_of_heat": 5.1}, {"branch": 4, "at": "q = (1/7, 0, 0)", "equivalent_wavevectors": 6, "frequency_cm-1": 52, "speed_km_per_s": 4.1, "lifetime_ps": 5.1, "percent_of_heat": 4.7}, {"branch": 2, "at": "q = (1/7, 0, 1)", "equivalent_wavevectors": 6, "frequency_cm-1": 32, "speed_km_per_s": 2.9, "lifetime_ps": 12, "percent_of_heat": 4.6}, {"branch": 2, "at": "q = (0, 1/7, 1)", "equivalent_wavevectors": 6, "frequency_cm-1": 37, "speed_km_per_s": 2.9, "lifetime_ps": 11, "percent_of_heat": 4.0}, {"branch": 5, "at": "q = (0, 1/7, 1)", "equivalent_wavevectors": 6, "frequency_cm-1": 55, "speed_km_per_s": 4.2, "lifetime_ps": 5.0, "percent_of_heat": 3.9}, {"branch": 3, "at": "q = (0, 1/7, 1)", "equivalent_wavevectors": 6, "frequency_cm-1": 41, "speed_km_per_s": 3.2, "lifetime_ps": 8.2, "percent_of_heat": 3.8}], "heat_capacity_weighted_anharmonic_linewidth_percent_of_frequency": 4.5, "cubic_forces_at_classical_thermal_displacements_percent_of_harmonic": 22, "four_phonon_percent_of_heat_carrying_phonons_scattering": 13, "tunnelling_percent_of_conductivity": 36}, "structure": {"cell": {"a": 5.767, "c": 49.67}, "sites": [["Ba", "3a", 0, 0, 0], ["Ba", "6c", 0, 0, 0.1503], ["Ba", "6c", 0, 0, 0.2357], ["Ba", "6c", 0, 0, 0.3818], ["Ti", "6c", 0, 0, 0.0747], ["Ta", "6c", 0, 0, 0.3081], ["Ta", "6c", 0, 0, 0.4553], ["O", "9e", 0.5, 0, 0], ["O", "18h", 0.1634, 0.8366, 0.0924], ["O", "18h", 0.1637, 0.8363, 0.4726], ["O", "18h", 0.1643, 0.8357, 0.7127]], "relaxed_in": "r²SCAN", "starting_structure": "a guess, made by putting other elements into another crystal's structure, and relaxing or resizing it with learned potentials"}, "ground_state": {"method": "r²SCAN", "program": "dft", "energy_above_hull_meV_per_atom": 2, "magnetic_order": "none"}, "notes_on_the_results": {"notes": ["The conductivity would be 11% higher without four-phonon scattering, and 1% lower in the relaxation-time approximation.", "Our own correction for the longest sound waves, which phono3py's mesh samples poorly, gives 11% of the conductivity.", "The grains' walls are taken to scatter every phonon. The conductivity in grains includes 0.73 W/(m K) of tunnelling, which was calculated again with the walls' scattering added to the modes' widths. The values by axis within one grain include tunnelling.", "Tunnelling isn't calculated again for the mean values without four-phonon scattering and with one isotope of each element, but is held at 0.73 W/(m K).", "By the fitted force constants, the lowest optical mode at Γ is 48 cm⁻¹, moving the atoms mostly perpendicular to c, with 54% of its kinetic energy on Ba (30% on Ba2 and 12% on Ba1), 35% on Ta (20% on Ta1 and 15% on Ta2) and 11% on O; and the lowest mode of the waves that double the cell, at q = (0, 0, 3/2), is 24 cm⁻¹, moving the atoms mostly perpendicular to c, with 42% of its kinetic energy on Ba (20% on Ba4 and 13% on Ba1), 35% on Ta (30% on Ta1) and 19% on O. Under 40 cm⁻¹ the fit can be off by tens of cm⁻¹, and can hide a weak instability. A mode can be low because its atoms are heavy, so these shares needn't show which atom is held most loosely.", "At 600 K its phonons are strongly damped. Heat then also shifts their frequencies, which is left out, and can change the value by a third or more.", "A separate calculation of its harmonic spectrum, by frozen waves, found no imaginary mode at its own wavevectors."]}, "run_times": {"this_property": ["Drawing of randomly displaced supercells: 3 s on 4 vCPUs (AMD EPYC).", "r²SCAN single point, 48 runs: from 14 s (102 atoms, 3 k-points) to 45 s (170 atoms, 4 k-points) on 16 vCPUs (AMD EPYC), summing to 21 min.", "r²SCAN DFPT permittivity and Born charges with their ground state (34 atoms, 25 k-points, further k-points of its own for the field's response): 51 s on 16 vCPUs (AMD EPYC).", "phono3py and FourPhonon, phonon Boltzmann transport with three-phonon scattering and randomly sampled four-phonon processes, after a fit of force constants to given forces (34 atoms, 147 three-phonon q-points): 7.2 min on 16 vCPUs (AMD EPYC).", "Together these used 7.8 vCPU-hours."]}}